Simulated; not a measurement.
{"formula": "YMg", "space_group": "Pm-3m", "property": "relaxed structure and ground state", "method": {"name": "rev-vdW-DF2", "program": "VASP 6.6.1", "in_general": "The crystal is relaxed with density functional theory in VASP, a plane-wave PAW code, using rev-vdW-DF2, a nonlocal van der Waals functional, with spin. DFT starts from a learned potential's guess (PET-MAD or PET-OMat) where that lies near the starting structure, and from the starting structure too where the guess goes far. A few collinear magnetic orders are tried wherever a moment survives, and the relaxation keeps the starting symmetry unless such an order lowers it. All this is at 0 K, for perfectly ordered crystals, without zero-point energy, spin–orbit coupling or a Hubbard U. VASP gives the energies, forces and stresses, and our own optimiser moves the atoms and the cell, with the stress corrected for the finite cutoff."}, "values": {"volume_Å3_per_atom": 26.92, "density_g_per_cm3": 3.49, "formation_energy_eV_per_atom": -0.105, "band_gap_eV": 0.0, "magnetic_order": "none"}, "structure": {"cell": {"a": 3.776}, "sites": [["Y", "1a", 0, 0, 0], ["Mg", "1b", 0.5, 0.5, 0.5]], "relaxed_in": "rev-vdW-DF2", "starting_structure": "a measured one from the Crystallography Open Database", "before_relaxation": {"space_group": "Pm-3m", "cell": {"a": 3.797}, "sites": [["Y", "1a", 0, 0, 0], ["Mg", "1b", 0.5, 0.5, 0.5]]}}, "measured": ["Measured at an unlisted temperature: a = 3.797 Å (Zanicchi et al., Journal of the Less-Common Metals 142, L31, 1988; COD 1539461). The relaxed volume is 1.6% smaller."], "notes_on_the_results": {"notes": ["Relaxed YMg: space group Pm-3m, 2 atoms in the primitive cell, 26.92 Å³ per atom, 3.49 g/cm³", "Neighbours: Y has 8 Mg at 3.27 Å and 6 Y at 3.78 Å. Mg has 8 Y at 3.27 Å [cube]. The shortest Mg–Mg distance is 3.78 Å.", "Formation energy: −0.105 eV per atom, from hcp Y (space group P6_3/mmc) and hcp Mg (space group P6_3/mmc).", "Magnetism: no moments. No lower state came from starting with parallel spins.", "Band gap (rev-vdW-DF2): none, so it is a metal. The density of states at the Fermi level, averaged over about 0.1 eV, is 1.48 per eV per atom."]}, "run_times": {"this_calculation": ["VASP, rev-vdW-DF2 single point, 3 runs (2 atoms, light settings): from 12 s (686 k-points) to 21 s (686 k-points, spin-polarised) on 16 vCPUs, summing to 48 s.", "The learned potential PET-OMat, finite-difference Hessian to precondition DFT's relaxation, 2 runs (2 atoms): 4 to 5 s each on 4 vCPUs (AMD EPYC).", "VASP, rev-vdW-DF2 relaxation, 2 runs (2 atoms, 3 steps): 45 s (864 k-points) and 62 s (2,048 k-points) on 16 vCPUs (AMD EPYC).", "VASP, rev-vdW-DF2 single point with band energies (2 atoms, 864 k-points, bands at 85 k-points): 30 s on 16 vCPUs (Intel Xeon).", "Together these used 50 vCPU-minutes."]}}